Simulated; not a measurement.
{"formula": "MgHfPt2Al2", "space_group": "P-3m1", "property": "plasma frequency and Fermi velocity", "method": {"name": "r²SCAN", "program": "The DFT code and BoltzTraP2 26.3.1", "known_error": "In our tests on 28 metals, its plasma frequencies missed the measured ones by 13% in the median and were mostly too high, most of all in the magnets Fe and FeSn, at 1.7 and 2.6 times the measured."}, "notes": ["BoltzTraP2 interpolated the bands from 231 irreducible k-points. The sums over the Fermi surface are at 300 K, without spin–orbit coupling. The plasma frequency is Drude's, unscreened. All electrons are taken to have one mean free path λ, which isn't calculated. Correlations that make electrons heavier are left out."], "structure": {"cell": {"a": 4.377, "c": 5.972}, "sites": [["Mg", "1a", 0, 0, 0], ["Hf", "1b", 0, 0, 0.5], ["Pt", "2d", "1/3", "2/3", 0.2546], ["Al", "2d", "1/3", "2/3", 0.779]], "relaxed_in": "r²SCAN", "starting_structure": "a calculated one from the Alexandria database"}, "values": {"plasma_frequency_eV": 5.37, "rms_fermi_velocity_1e5_m_per_s": 6.68, "resistivity_times_mean_free_path_1e-16_ohm_m2": 12.0, "lowest_plasma_frequency_eV": 5.2, "highest_plasma_frequency_eV": 5.69, "resistivity_times_mean_free_path_along_best_axis_1e-16_ohm_m2": 10.3, "resistivity_times_mean_free_path_along_worst_axis_1e-16_ohm_m2": 13.2}, "ground_state": {"method": "r²SCAN", "program": "dft", "energy_above_hull_meV_per_atom": 80, "magnetic_order": "none"}, "notes_on_the_results": {"notes": ["The plasma frequency is 5.20 eV in the ab plane and 5.69 along c, with a root mean square of 5.37. On their own k-mesh, these sums have 0.41 states per eV and atom at the Fermi level.", "The resistivity times λ is 13.2 × 10⁻¹⁶ Ω m² in the ab plane and 10.3 along c, with a harmonic mean of 12.0."]}, "run_times": {"this_property": ["r²SCAN single point with band energies, 3 runs (6 atoms, 486 k-points): from 12 s (bands at 320 k-points) to 17 s (bands at 231 k-points) on 4 vCPUs (AMD EPYC), summing to 44 s.", "BoltzTraP2, band interpolation and Boltzmann transport, 2 runs (6 atoms, 6 bands): 12 s (231 irreducible k-points) and 14 s (98 irreducible k-points) on 4 vCPUs (AMD EPYC).", "Together these used 4.7 vCPU-minutes."]}}